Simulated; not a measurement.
{"material": "amorphous B₅₂H₂₀C₁₄Si₁₄ at 2.063 g/cm³", "family": "covalent amorphous films", "design": {"base": "B", "second": "C", "second_percent": 14, "third": "H", "third_percent": 20, "fourth": "Si", "fourth_percent": 14, "packing": 89}, "nominal_atomic_percent": {"B": 52.0, "C": 14.0, "H": 20.0, "Si": 14.0}, "method": "One cell of this glass, which learned potentials quenched from the melt and DFT then relaxed. One cell's values scatter about the glass's. Springs hindered gas molecules from forming while it was hot, and where there is Si they also hinder any O from bonding to C or H. The density is an input. So fast a quench leaves far more dangling bonds than a real film has, and the composition may really crystallise or unmix. VASP then calculated the cells in r²SCAN+rVV10 at one k-point, without spin. A cell counts as relaxed if no force is over 0.15 eV/Å. A learned potential proposes how the ions follow a strain or a field, and directions in which it slides are pinned. That can leave one cell's modulus a fifth too high. The moduli are Voigt's averages, an upper bound. Neighbours are counted within 0.4 Å of the sum of their covalent radii but not across four-membered rings, and their means are over the atoms other than hydrogen. The mean bond length averages each kind of bond's median, and leaves out bonds to hydrogen. The formation energy is from the elements' crystals and molecules, whose runs had their own cutoff and k-meshes, with no correction. The electrons' responses are plain r²SCAN's. The spectrum is of independent electrons on a finer mesh, with the empty bands raised by HSE06's shift. The index is at 633 nm, from ε∞ in a finite field, with that spectrum's dispersion. A defect's absorption can pull a cell's index below √ε∞.", "check_against_measurements": {"summary": "Against measurements on deposited films, at their measured densities, this method's mean error, and its root-mean-square error in a change, were: Young's modulus 15% high and 31% (9 cases, and 4 with no value); index 31% high and 76% (10 cases, and 7 with no value); dielectric constant κ 4% low and 23% (13 cases, and 1 with no value). Over amorphous materials of all sorts, they were 1% high and 2% for 50 bond lengths, and 1% high and 13% for 53 coordination numbers. The index did no better than predicting no change. No formation energy or thermal conductivity was compared.", "properties": {"Young's modulus": {"bar": "missed, with an error in a change of 31%, against a bar of 22% and 143% for predicting no change", "least_change_taken_as_resolved": "37%"}, "dielectric constant κ": {"bar": "missed, with an error in a change of 23%, against a bar of 15% and 40% for predicting no change", "least_change_taken_as_resolved": "27%"}, "mean bond length": {"bar": "missed, with an error in a change of 2.7% among films, against a bar of 2% and 22% for predicting no change", "least_change_taken_as_resolved": "4%"}, "mean coordination number": {"bar": "missed, with an error in a change of 13% (15% among films), against a bar of 10% and 69% for predicting no change", "least_change_taken_as_resolved": "17%"}}, "failed": {"refractive index": "an error in a change of 76%, against a bar of 3.5% and 18% for predicting no change"}}, "atoms_in_the_cell": {"B": 59, "C": 16, "H": 23, "Si": 16}, "density_g_per_cm3": 2.063, "youngs_modulus_gpa": 165.561, "mean_coordination": 5.011, "mean_bond_length_angstrom": 1.831, "formation_energy_ev_per_atom": 0.185, "pressure_gpa": -0.356, "bulk_modulus_gpa": 107.092, "shear_modulus_gpa": 66.633, "hse06_gap_between_levels_at_gamma_ev": 0.565, "failures": ["It gave no response to a field. Its ε∞ was very uneven or far too large, as a level in the gap can make it, and is left out."], "structure_from_the_learned_potential": {"cubic_cell_side_angstrom": 10.159, "positions_angstrom": {"B": [[0.439, 10.105, 4.681], [8.831, 0.021, 4.38], [6.887, 4.674, 5.209], [8.168, 8.489, 9.848], [4.482, 3.012, 2.953], [1.627, 0.485, 7.923], [9.374, 0.574, 6.097], [2.334, 1.802, 9.974], [7.407, 2.443, 7.532], [4.791, 0.389, 2.482], [3.424, 3.675, 1.852], [2.541, 1.227, 6.607], [4.775, 4.136, 4.319], [0.767, 9.161, 8.018], [9.337, 5.788, 9.24], [6.491, 7.224, 4.455], [5.747, 3.246, 7.001], [1.5, 4.334, 8.165], [7.085, 7.631, 8.495], [10.025, 2.377, 6.459], [3.496, 0.326, 7.702], [9.158, 5.774, 7.208], [0.786, 8.36, 9.615], [6.523, 1.911, 0.278], [4.914, 10.03, 0.81], [0.693, 2.813, 4.882], [4.29, 3.104, 7.859], [8.505, 1.508, 3.473], [9.08, 7.561, 6.22], [2.097, 4.424, 9.864], [2.197, 6.229, 1.759], [3.108, 3.912, 3.786], [7.817, 5.93, 8.337], [0.592, 5.766, 8.069], [0.59, 8.274, 6.442], [3.843, 5.506, 3.978], [1.021, 1.238, 5.731], [3.67, 2.816, 9.395], [1.564, 8.771, 1.087], [9.288, 9.354, 7.16], [7.896, 9.294, 8.364], [9.498, 7.358, 0.115], [1.169, 1.389, 3.984], [7.595, 6.688, 6.822], [8.009, 2.391, 9.278], [10.025, 2.405, 3.387], [1.404, 7.427, 8.006], [0.779, 2.804, 7.881], [4.222, 1.317, 8.877], [3.18, 4.29, 8.332], [4.041, 9.67, 3.894], [7.894, 1.345, 5.08], [0.455, 6.592, 6.62], [8.936, 2.939, 4.855], [7.932, 6.784, 9.798], [0.755, 6.618, 9.579], [9.967, 0.65, 3.209], [7.656, 8.42, 6.942], [9.507, 9.442, 9.025]], "C": [[1.172, 1.667, 8.866], [5.407, 0.968, 9.869], [6.624, 6.157, 5.631], [8.269, 4.342, 4.532], [7.059, 3.355, 0.003], [3.32, 6.633, 4.875], [7.462, 4.073, 1.25], [8.484, 2.084, 6.344], [1.545, 5.689, 0.436], [5.387, 1.718, 3.083], [3.152, 5.148, 2.49], [1.909, 3.921, 4.915], [1.874, 7.684, 2.292], [2.776, 3.245, 0.477], [5.781, 3.593, 5.437], [1.085, 8.682, 4.936]], "H": [[8.983, 5.15, 4.671], [8.292, 4.763, 1.144], [2.59, 7.356, 7.903], [5.357, 4.053, 3.15], [8.06, 4.39, 3.463], [5.906, 7.678, 8.671], [6.63, 4.62, 1.695], [5.889, 7.044, 3.434], [3.492, 0.293, 3.029], [0.741, 5.155, 1.005], [7.853, 3.368, 2.012], [9.373, 4.723, 9.764], [9.548, 7.257, 1.295], [7.239, 6.421, 0.527], [2.23, 1.419, 3.479], [5.112, 9.382, 3.237], [0.021, 3.178, 2.493], [7.668, 9.003, 0.648], [4.211, 5.592, 2.419], [3.497, 9.295, 7.826], [9.202, 7.541, 3.219], [9.063, 4.701, 6.726], [5.115, 8.858, 0.627]], "Si": [[4.785, 5.332, 8.046], [9.68, 1.259, 9.709], [1.569, 5.774, 5.16], [4.816, 6.734, 6.089], [6.819, 4.256, 8.583], [8.177, 8.277, 4.543], [2.877, 0.031, 0.613], [2.524, 3.313, 6.641], [2.742, 8.221, 4.02], [0.558, 7.34, 3.637], [5.948, 1.811, 4.895], [6.956, 1.538, 2.169], [5.883, 8.784, 5.94], [6.808, 0.786, 8.594], [4.353, 0.42, 5.7], [0.336, 0.13, 1.421]]}}, "structure_relaxed_by_dft": {"cubic_cell_side_angstrom": 10.159, "positions_angstrom": {"B": [[0.407, 10.097, 4.685], [8.82, 0.032, 4.346], [6.901, 4.662, 5.218], [8.355, 8.522, 9.918], [4.484, 2.979, 2.96], [1.632, 0.405, 7.884], [9.399, 0.535, 6.07], [2.136, 1.74, 10.092], [7.456, 2.48, 7.56], [4.803, 0.386, 2.519], [3.391, 3.608, 1.897], [2.554, 1.183, 6.599], [4.754, 4.125, 4.319], [0.735, 9.129, 8.003], [9.334, 5.772, 9.242], [6.438, 7.254, 4.504], [5.757, 3.221, 7.057], [1.498, 4.377, 8.137], [7.099, 7.653, 8.522], [10.039, 2.371, 6.497], [3.551, 0.325, 7.68], [9.126, 5.762, 7.239], [0.599, 8.4, 9.707], [6.559, 1.982, 0.3], [4.865, 10.132, 0.81], [0.715, 2.796, 4.859], [4.212, 3.015, 7.87], [8.504, 1.519, 3.485], [9.043, 7.593, 6.21], [2.133, 4.356, 9.871], [2.209, 6.177, 1.737], [3.071, 3.9, 3.747], [7.802, 5.974, 8.363], [0.584, 5.802, 8.056], [0.54, 8.26, 6.44], [3.857, 5.469, 3.936], [1.031, 1.231, 5.706], [3.603, 2.818, 9.416], [1.566, 8.746, 1.107], [9.284, 9.367, 7.148], [7.889, 9.308, 8.409], [9.507, 7.229, 0.202], [1.17, 1.367, 3.971], [7.611, 6.701, 6.834], [8.049, 2.445, 9.327], [10.011, 2.42, 3.4], [1.342, 7.428, 7.954], [0.778, 2.858, 7.896], [4.46, 1.386, 8.679], [3.192, 4.283, 8.305], [4.006, 9.645, 3.862], [7.88, 1.376, 5.114], [0.397, 6.571, 6.579], [8.941, 2.934, 4.806], [7.937, 6.816, 9.833], [0.756, 6.608, 9.564], [9.946, 0.652, 3.178], [7.644, 8.432, 7.001], [9.5, 9.558, 8.969]], "C": [[1.249, 1.662, 8.775], [5.387, 1.115, 9.927], [6.672, 6.141, 5.624], [8.267, 4.339, 4.534], [7.077, 3.433, 0.022], [3.258, 6.596, 4.849], [7.48, 4.141, 1.287], [8.521, 2.095, 6.352], [1.617, 5.673, 0.377], [5.431, 1.696, 3.145], [3.128, 5.085, 2.468], [1.898, 3.918, 4.914], [1.831, 7.618, 2.279], [2.685, 3.136, 0.521], [5.761, 3.617, 5.497], [1.05, 8.665, 4.911]], "H": [[8.975, 5.157, 4.69], [8.302, 4.851, 1.186], [2.539, 7.383, 7.869], [5.333, 4.036, 3.149], [8.042, 4.41, 3.465], [5.926, 7.734, 8.734], [6.636, 4.644, 1.768], [5.881, 7.058, 3.462], [3.493, 0.299, 3.033], [0.83, 5.155, 1.003], [7.906, 3.41, 2.01], [9.379, 4.694, 9.752], [9.577, 7.043, 1.374], [7.223, 6.481, 0.563], [2.215, 1.406, 3.42], [5.059, 9.324, 3.196], [10.148, 3.209, 2.508], [7.899, 9.078, 0.726], [4.216, 5.615, 2.567], [3.477, 9.316, 7.977], [9.125, 7.501, 3.235], [9.033, 4.68, 6.767], [5.085, 8.964, 0.555]], "Si": [[4.861, 5.17, 7.737], [9.734, 1.318, 9.665], [1.509, 5.761, 5.126], [4.771, 6.804, 5.956], [6.926, 4.244, 8.569], [8.201, 8.268, 4.501], [2.865, 10.092, 0.576], [2.476, 3.303, 6.602], [2.707, 8.188, 3.986], [0.531, 7.299, 3.615], [5.93, 1.799, 4.942], [6.98, 1.65, 2.195], [5.901, 8.782, 5.973], [6.812, 0.843, 8.636], [4.351, 0.351, 5.681], [0.392, 0.161, 1.382]]}}, "run_times": ["melt and quenches on learned NEPs in LAMMPS, and an anneal on PET-MAD-S 1.6, 6 runs (114 to 116 atoms): 7,262 to 12,357 s each on 4 vCPUs (AMD EPYC).", "r²SCAN+rVV10 relaxation in VASP, 6 runs (114 to 116 atoms): 376 to 923 s each on 16 vCPUs (AMD EPYC, Intel Xeon).", "r²SCAN response to a field in VASP, 4 runs (114 to 116 atoms): 656 to 1,694 s each on 16 vCPUs (AMD EPYC, Intel Xeon).", "r²SCAN+rVV10 force constants in VASP, 4 runs (114 to 116 atoms): 464 to 908 s each on 16 vCPUs (AMD EPYC, Intel Xeon).", "r²SCAN+rVV10 elastic constants in VASP, 6 runs (114 to 116 atoms): 858 to 1,117 s each on 16 vCPUs (AMD EPYC, Intel Xeon).", "HSE06 levels in VASP, 4 runs (114 to 116 atoms): 51 to 81 s each on 16 vCPUs (AMD EPYC, Intel Xeon).", "r²SCAN optical spectrum in VASP, 4 runs (114 to 116 atoms): 221 to 435 s each on 16 vCPUs (AMD EPYC, Intel Xeon)."]}